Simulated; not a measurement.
{"formula": "TlAgI3", "space_group": "P2_1/m", "property": "plasma frequency and Fermi velocity", "method": {"name": "r²SCAN+rVV10", "program": "The DFT code and BoltzTraP2 26.3.1", "known_error": "In our tests on 28 metals, its plasma frequencies missed the measured ones by 13% in the median and were mostly too high, most of all in the magnets Fe and FeSn, at 1.7 and 2.6 times the measured."}, "notes": ["BoltzTraP2 interpolated the bands from 438 irreducible k-points. The sums over the Fermi surface are at 300 K, without spin–orbit coupling. The plasma frequency is Drude's, unscreened. All electrons are taken to have one mean free path λ, which isn't calculated. Correlations that make electrons heavier are left out."], "caution": "The crystal's structure or ground state is in some doubt; see the notes after the results.", "values": {"plasma_frequency_eV": 1.84, "rms_fermi_velocity_1e5_m_per_s": 3.36, "resistivity_times_mean_free_path_1e-16_ohm_m2": 50.5, "lowest_plasma_frequency_eV": 0.69, "highest_plasma_frequency_eV": 2.56, "resistivity_times_mean_free_path_along_best_axis_1e-16_ohm_m2": 26.5, "resistivity_times_mean_free_path_along_worst_axis_1e-16_ohm_m2": 308}, "structure": {"cell": {"a": 7.514, "b": 5.748, "c": 8.251, "beta": 92.87}, "sites": [["Tl", "2e", 0.1972, 0.25, 0.2298], ["Ag", "2e", 0.3962, 0.25, 0.6559], ["I", "2e", 0.0786, 0.25, 0.8057], ["I", "2e", 0.6412, 0.25, 0.9333], ["I", "2e", 0.6579, 0.25, 0.4237]], "relaxed_in": "r²SCAN+rVV10", "starting_structure": "a calculated one from the Alexandria database"}, "ground_state": {"method": "r²SCAN+rVV10", "program": "dft", "energy_above_hull_meV_per_atom": 86, "magnetic_order": "none"}, "notes_on_the_results": {"notes": ["The plasma frequency is 2.56 eV along b, 1.77 at 12° from a and 0.69 at 12° from the normal to the ab plane, with a root mean square of 1.84. On their own k-mesh, these sums have 0.41 states per eV and atom at the Fermi level.", "The resistivity times λ is 26.5 × 10⁻¹⁶ Ω m² along b, 54.5 at 9° from a and 308 at 9° from the normal to the ab plane, with a harmonic mean of 50.5.", "The remaining notes are on the crystal's structure and ground state.", "The crystal's relaxation began in space group P2_1 with 10 atoms in the primitive cell, and ended within 0.03 Å of the higher symmetry of space group P2_1/m.", "Started from a learned potential's guess instead, DFT relaxes the crystal into another form, with space group P2_1/m and 36.40 Å³ per atom, which is 32 meV per atom lower.", "Another structure of this formula, one built by analogy in space group R3c, lies 33 meV per atom below the crystal.", "In our runs, under 1% of the halogen-rich crystals that began from a measured structure were metals without moments. So the real crystal may distort, split its valences or take moments, and have a gap, though HSE06 seldom opened one in such a metal's own structure."]}, "run_times": {"this_property": ["r²SCAN+rVV10 single point with band energies, 5 runs (10 atoms, 144 k-points): from 17 s (bands at 64 k-points) to 87 s (bands at 320 k-points) on 16 vCPUs (Intel Xeon), summing to 3.6 min.", "BoltzTraP2, band interpolation and Boltzmann transport, 3 runs (10 atoms): from 2 s (4 bands, 64 irreducible k-points) to 2 s (5 bands, 438 irreducible k-points) on 4 vCPUs (AMD EPYC), summing to 6 s.", "Together these used 58 vCPU-minutes."]}}